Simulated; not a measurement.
{"material": "Ti₂N on GaSb(001)", "family": "metallic compounds on III–V and II–VI semiconductors", "design": {"semiconductor": "GaSb", "face": "(001)", "contact": "Ti2N"}, "name": "Ti₂N on GaSb(001)", "semiconductor": "GaSb", "semiconductor_face": "(001)", "contact": "Ti2N", "contact_structure": "relaxed from COD 1100031", "contact_space_group": "P4_2/mnm", "spin": "none, so any magnetic order is left out", "terminating_element": null, "segregated_element": null, "method": "Periodic cells of alternating semiconductor and contact, each with two interfaces and its own orientation of the contact, which takes the strain. The learned potential PET-MAD chose each cell's endings and arrangement. Our DFT code then relaxed all but the semiconductor's middle in r²SCAN (PAW, 480 eV). A barrier joins r²SCAN's Fermi level to the bulk's HSE06 band edges through the electrostatic potential in that middle, with spin–orbit coupling in the valence edge. It and the interface energy are means of the cell's two interfaces. The interface energy is against the bulk semiconductor and the strained contact, whose strain energy is the learned potential's, at the chemical potentials given, which are in the middle of any range that is left free, and against the pure element for any added atoms. That with no reservoir has each cell at the potentials that favour it least, of those that the two crystals allow. A relaxation has settled once its forces are under 0.12 eV/Å and the next step promises under 0.03 eV, or once they are under 0.35 eV/Å and two steps have gained under 0.03 eV.", "check_against_measurements": {"summary": "This method failed its comparison with measurements on such contacts. Against 47 published barriers of cleanly laid contacts on III–V crystals, nearly all pure metals and two on an antimony-covered face, it was 0.30 eV off (root mean square), and 0.19 eV too low on average. The difference between two contacts on one crystal was 0.22 eV off, which is worse than the 0.17 eV of predicting none, though the difference between two semiconductors under one metal did beat that. These compounds, the ordered alloys and interface energies are unchecked. So these values are this method's, and aren't known to be a real contact's.", "properties": {}}, "notes": ["every interface is clean and at 0 K; the search lets the outer 3 to 4 Å of each crystal mix, which for a reactive metal can take up most or all of the contact, as that may be only 11 Å thick", "the search is short and can miss the lowest arrangement, and the barriers have no image lowering or band bending", "the k-mesh is shifted to leave out the zone's centre, so states at a band's very edge aren't sampled; a negative barrier means that the Fermi level lies in the band, and its size is rough", "VASP supplied the band edges' small steps from the k-mesh to the true extrema, and the spin–orbit shift"], "caution": "Some of these results are doubtful; see the notes after them.", "electron_barrier_eV": 0.36, "hole_barrier_eV": 0.17, "hse06_band_gap_eV": 0.54, "interface_energy_J_per_m2": 1.56, "interface_energy_with_no_reservoir_J_per_m2": 2.26, "values_are": "means over the cells", "cells_without_a_result": 0, "barrier_standard_error_eV": 0.12, "barrier_standard_error_is": "from the difference between a cell's two interfaces", "chemical_potentials_against_the_elements_eV": {"Ga": -0.23, "Sb": -0.23, "Ti": -1.1, "N": -2.2}, "cells": [{"contact_face": "(100)", "contact_strains_percent": [1.5, -6.8], "area_angstrom2": 56.4, "formula": "Ga27N25Sb24Ti49", "electron_barrier_eV": 0.24, "hole_barrier_eV": 0.3, "interface_energy_J_per_m2": 1.51, "rough_electron_barriers_at_the_semiconductors_upper_and_lower_faces_from_the_field_in_its_middle_eV": [0.45, 0.03], "k_mesh": [6, 4, 1], "largest_force_eV_per_angstrom": 0.097, "relaxation_settled": true, "thickest_mixed_layer_angstrom": 0.2, "contact_atoms": 74, "contact_atoms_over_3.6_angstrom_from_the_semiconductors": 48, "structure_from_the_learned_potential": {"lattice_angstrom": [[4.336, 4.336, 0.0], [-8.672, 4.336, 0.0], [2.274, 1.516, 41.243]], "species": ["Ti", "Ti", "Ti", "Ti", "Ti", "Ti", "Ti", "Ti", "N", "N", "N", "N", "N", "Ti", "Ti", "Ti", "Ti", "Ga", "Ga", "Ti", "Ga", "Sb", "Sb", "Sb", "Ga", "Ga", "Ga", "Sb", "Sb", "Sb", "Ga", "Ga", "Ga", "Sb", "Sb", "Sb", "Ga", "Ga", "Ga", "Sb", "Sb", "Sb", "Ga", "Ga", "Ga", "Sb", "Sb", "Sb", "Ga", "Ga", "Ga", "Sb", "Sb", "Sb", "Ga", "Ga", "Ga", "Sb", "Sb", "Sb", "Ga", "Ga", "Ga", "Sb", "Sb", "Sb", "Ga", "Ga", "Ga", "Ti", "Ti", "Ti", "Ti", "N", "N", "N", "N", "Ti", "Ti", "Ti", "Ti", "Ti", "Ti", "Ti", "Ti", "N", "N", "N", "N", "Ti", "Ti", "Ti", "Ti", "Ti", "Ti", "Ti", "Ti", "N", "N", "N", "N", "Ti", "Ti", "Ti", "Ti", "Ti", "Ti", "Ti", "Ti", "N", "N", "N", "N", "Ti", "Ti", "Ti", "Ti", "Ti", "Ti", "Ti", "Ti", "N", "N", "N", "N"], "cartesian_positions_angstrom": [[-7.667, 4.14, -15.327], [-5.484, 6.297, -15.283], [-0.078, 5.221, -15.248], [-2.265, 3.06, -15.206], [0.495, 2.522, -14.442], [2.654, 4.639, -14.385], [-4.918, 3.591, -14.335], [-2.789, 5.714, -14.321], [-2.522, 7.674, -13.627], [-1.288, 2.102, -13.563], [0.766, 4.398, -13.494], [-4.752, 5.603, -13.484], [-3.062, 3.818, -13.431], [-6.516, 5.12, -12.727], [-1.113, 4.002, -12.705], [-4.25, 7.343, -12.665], [-3.151, 1.887, -12.619], [1.738, 3.254, -11.989], [-0.304, 1.293, -11.982], [-3.898, 4.639, -11.791], [-1.495, 6.474, -11.737], [-6.496, 4.26, -10.122], [-1.973, 3.653, -10.004], [1.988, 4.88, -9.895], [-4.264, 4.323, -8.602], [4.298, 4.326, -8.519], [-0.037, 4.332, -8.258], [-4.34, 6.474, -6.981], [0.03, 2.105, -6.88], [-0.027, 6.581, -6.895], [-2.168, 2.168, -5.366], [-2.168, 6.504, -5.366], [2.168, 2.168, -5.366], [-2.168, 4.336, -3.833], [-6.504, 4.336, -3.833], [2.168, 4.336, -3.833], [4.336, 4.336, -2.3], [0.0, 4.336, -2.3], [-4.336, 4.336, -2.3], [0.0, 2.168, -0.766], [0.0, 6.504, -0.766], [-4.336, 6.504, -0.766], [-2.168, 6.504, 0.766], [2.168, 2.168, 0.766], [-2.168, 2.168, 0.766], [-6.504, 4.336, 2.3], [2.168, 4.336, 2.3], [-2.168, 4.336, 2.3], [0.0, 4.336, 3.833], [-4.336, 4.336, 3.833], [0.0, 0.0, 3.833], [0.0, 6.504, 5.366], [-4.336, 6.504, 5.366], [0.0, 2.168, 5.366], [2.164, 2.167, 6.911], [-2.17, 2.161, 6.897], [-2.163, 6.509, 6.905], [-2.224, 4.33, 8.425], [2.217, 4.338, 8.447], [-6.517, 4.335, 8.456], [-0.015, 4.326, 9.855], [-4.363, 4.494, 10.02], [-4.314, 8.533, 10.066], [-0.3, 6.508, 11.366], [0.345, 2.194, 11.435], [-4.354, 6.482, 11.839], [1.415, 5.471, 13.14], [-6.301, 4.362, 13.262], [-1.025, 3.431, 13.538], [1.858, 2.797, 13.76], [-1.601, 6.128, 13.842], [-0.376, 0.698, 13.886], [-3.705, 3.968, 13.911], [-5.163, 7.637, 14.756], [-4.06, 2.116, 14.764], [-3.337, 5.738, 14.796], [-7.252, 5.397, 14.816], [-3.247, 7.714, 15.545], [-5.281, 5.694, 15.56], [0.122, 4.619, 15.652], [-2.198, 2.304, 15.674], [0.552, 1.885, 16.474], [2.745, 4.043, 16.493], [-4.853, 2.945, 16.496], [-2.654, 5.07, 16.524], [-2.389, 6.985, 17.33], [-1.295, 1.572, 17.379], [-4.558, 4.818, 17.336], [0.867, 3.732, 17.362], [-6.441, 4.532, 18.19], [-1.0, 3.44, 18.226], [-4.264, 6.698, 18.21], [1.158, 5.605, 18.228], [-1.558, 6.164, 19.082], [-0.464, 0.732, 19.084], [-3.734, 3.988, 19.084], [1.7, 2.896, 19.078], [-4.021, 2.115, 19.949], [-7.265, 5.36, 19.936], [-1.852, 4.281, 19.938], [-5.101, 7.53, 19.941], [-3.221, 7.823, 20.797], [-2.148, 2.411, 20.812], [-5.394, 5.653, 20.797], [0.021, 4.577, 20.811], [-4.849, 2.94, 21.681], [0.561, 1.867, 21.66], [-2.681, 5.111, 21.672], [2.729, 4.038, 21.658], [-2.387, 6.984, 22.528], [-1.315, 1.577, 22.532], [-4.554, 4.816, 22.525], [0.855, 3.743, 22.531], [-6.433, 4.529, 23.374], [-1.019, 3.449, 23.407], [-4.266, 6.695, 23.374], [1.151, 5.613, 23.413], [-1.567, 6.162, 24.277], [-0.463, 0.737, 24.242], [-3.729, 3.985, 24.273], [1.697, 2.893, 24.231], [-4.028, 2.113, 25.154], [-7.267, 5.361, 25.102], [-1.858, 4.283, 25.153], [-5.095, 7.531, 25.091]]}, "structure_relaxed_in_r2scan": {"lattice_angstrom": [[4.336, 4.336, 0.0], [-8.672, 4.336, 0.0], [2.237, 1.531, 41.148]], "species": ["Ti", "Ti", "Ti", "Ti", "Ti", "Ti", "Ti", "Ti", "N", "N", "N", "N", "N", "Ti", "Ti", "Ti", "Ti", "Ga", "Ga", "Ti", "Ga", "Sb", "Sb", "Sb", "Ga", "Ga", "Ga", "Sb", "Sb", "Sb", "Ga", "Ga", "Ga", "Sb", "Sb", "Sb", "Ga", "Ga", "Ga", "Sb", "Sb", "Sb", "Ga", "Ga", "Ga", "Sb", "Sb", "Sb", "Ga", "Ga", "Ga", "Sb", "Sb", "Sb", "Ga", "Ga", "Ga", "Sb", "Sb", "Sb", "Ga", "Ga", "Ga", "Sb", "Sb", "Sb", "Ga", "Ga", "Ga", "Ti", "Ti", "Ti", "Ti", "N", "N", "N", "N", "Ti", "Ti", "Ti", "Ti", "Ti", "Ti", "Ti", "Ti", "N", "N", "N", "N", "Ti", "Ti", "Ti", "Ti", "Ti", "Ti", "Ti", "Ti", "N", "N", "N", "N", "Ti", "Ti", "Ti", "Ti", "Ti", "Ti", "Ti", "Ti", "N", "N", "N", "N", "Ti", "Ti", "Ti", "Ti", "Ti", "Ti", "Ti", "Ti", "N", "N", "N", "N"], "cartesian_positions_angstrom": [[-7.664, 4.142, -15.249], [-5.451, 6.279, -15.225], [-0.05, 5.23, -15.201], [-2.264, 3.078, -15.16], [0.49, 2.534, -14.475], [2.639, 4.649, -14.419], [-4.888, 3.6, -14.318], [-2.78, 5.71, -14.288], [-2.492, 7.655, -13.582], [-1.284, 2.105, -13.535], [0.772, 4.394, -13.444], [-4.742, 5.583, -13.444], [-3.028, 3.836, -13.409], [-6.515, 5.126, -12.691], [-1.091, 4.008, -12.676], [-4.27, 7.327, -12.636], [-3.173, 1.918, -12.638], [1.74, 3.262, -12.01], [-0.308, 1.28, -11.994], [-3.882, 4.665, -11.764], [-1.482, 6.524, -11.841], [-6.505, 4.208, -10.125], [-1.982, 3.633, -9.974], [2.066, 4.94, -9.918], [-4.267, 4.314, -8.597], [4.322, 4.31, -8.49], [0.018, 4.329, -8.298], [-4.344, 6.463, -6.965], [0.034, 2.113, -6.877], [-0.028, 6.564, -6.9], [-2.168, 2.168, -5.366], [-2.168, 6.504, -5.366], [2.168, 2.168, -5.366], [-2.168, 4.336, -3.833], [-6.504, 4.336, -3.833], [2.168, 4.336, -3.833], [4.336, 4.336, -2.3], [0.0, 4.336, -2.3], [-4.336, 4.336, -2.3], [0.0, 2.168, -0.766], [0.0, 6.504, -0.766], [-4.336, 6.504, -0.766], [-2.168, 6.504, 0.766], [2.168, 2.168, 0.766], [-2.168, 2.168, 0.766], [-6.504, 4.336, 2.3], [2.168, 4.336, 2.3], [-2.168, 4.336, 2.3], [0.0, 4.336, 3.833], [-4.336, 4.336, 3.833], [0.0, 0.0, 3.833], [0.0, 6.504, 5.366], [-4.336, 6.504, 5.366], [0.0, 2.168, 5.366], [2.166, 2.167, 6.912], [-2.168, 2.159, 6.902], [-2.164, 6.525, 6.911], [-2.205, 4.335, 8.417], [2.204, 4.335, 8.457], [-6.503, 4.351, 8.468], [-0.018, 4.359, 9.894], [-4.325, 4.512, 10.022], [-4.328, 8.559, 10.069], [-0.25, 6.541, 11.385], [0.337, 2.209, 11.473], [-4.239, 6.506, 11.851], [1.412, 5.483, 13.181], [-6.285, 4.364, 13.35], [-1.069, 3.423, 13.51], [1.861, 2.821, 13.807], [-1.664, 6.158, 13.815], [-0.368, 0.666, 13.885], [-3.724, 3.979, 13.906], [-5.167, 7.62, 14.777], [-4.094, 2.118, 14.736], [-3.37, 5.746, 14.8], [-7.272, 5.4, 14.823], [-3.285, 7.717, 15.592], [-5.306, 5.718, 15.627], [0.081, 4.659, 15.686], [-2.253, 2.329, 15.716], [0.515, 1.912, 16.453], [2.709, 4.062, 16.474], [-4.869, 2.947, 16.489], [-2.694, 5.081, 16.524], [-2.384, 6.971, 17.324], [-1.301, 1.562, 17.379], [-4.56, 4.805, 17.34], [0.864, 3.726, 17.361], [-6.402, 4.482, 18.264], [-0.958, 3.39, 18.261], [-4.23, 6.666, 18.268], [1.187, 5.568, 18.25], [-1.526, 6.118, 19.043], [-0.43, 0.697, 19.032], [-3.701, 3.948, 19.051], [1.731, 2.855, 19.026], [-4.023, 2.108, 19.929], [-7.266, 5.356, 19.931], [-1.849, 4.27, 19.915], [-5.105, 7.527, 19.937], [-3.27, 7.861, 20.823], [-2.191, 2.444, 20.839], [-5.439, 5.687, 20.821], [-0.021, 4.611, 20.841], [-4.888, 2.982, 21.6], [0.521, 1.904, 21.591], [-2.727, 5.143, 21.593], [2.685, 4.074, 21.584], [-2.388, 6.976, 22.481], [-1.317, 1.571, 22.49], [-4.554, 4.812, 22.489], [0.858, 3.738, 22.499], [-6.395, 4.483, 23.367], [-0.981, 3.403, 23.408], [-4.225, 6.648, 23.374], [1.194, 5.571, 23.422], [-1.516, 6.127, 24.159], [-0.418, 0.69, 24.132], [-3.697, 3.945, 24.183], [1.745, 2.837, 24.126], [-4.013, 2.111, 25.116], [-7.261, 5.341, 25.047], [-1.855, 4.277, 25.094], [-5.083, 7.514, 25.036]]}}, {"contact_face": "(100)", "contact_strains_percent": [3.5, 1.5], "area_angstrom2": 94.0, "formula": "Ga43N30Sb42Ti72", "electron_barrier_eV": 0.49, "hole_barrier_eV": 0.05, "interface_energy_J_per_m2": 1.61, "rough_electron_barriers_at_the_semiconductors_upper_and_lower_faces_from_the_field_in_its_middle_eV": [0.62, 0.35], "k_mesh": [4, 2, 1], "largest_force_eV_per_angstrom": 0.071, "relaxation_settled": true, "thickest_mixed_layer_angstrom": 0.0, "contact_atoms": 102, "contact_atoms_over_3.6_angstrom_from_the_semiconductors": 75, "structure_from_the_learned_potential": {"lattice_angstrom": [[4.336, 4.336, 0.0], [-13.008, 8.672, 0.0], [1.18, 1.216, 39.358]], "species": ["Ti", "Ti", "Ti", "Ti", "Ti", "Ti", "Ti", "Ti", "Ti", "Ti", "Ti", "Ti", "N", "N", "N", "N", "N", "N", "Ti", "Ti", "Ti", "Ti", "Ti", "Ti", "Ti", "Ti", "Ti", "Ti", "Ti", "Ti", "Sb", "Sb", "Ga", "Ga", "Ga", "Sb", "Sb", "Sb", "Sb", "Sb", "Ga", "Ga", "Ga", "Ga", "Ga", "Sb", "Sb", "Sb", "Sb", "Sb", "Ga", "Ga", "Ga", "Ga", "Ga", "Sb", "Sb", "Sb", "Sb", "Sb", "Ga", "Ga", "Ga", "Ga", "Ga", "Sb", "Sb", "Sb", "Sb", "Sb", "Ga", "Ga", "Ga", "Ga", "Ga", "Sb", "Sb", "Sb", "Sb", "Sb", "Ga", "Ga", "Ga", "Ga", "Ga", "Sb", "Sb", "Sb", "Sb", "Sb", "Ga", "Ga", "Ga", "Ga", "Ga", "Sb", "Sb", "Sb", "Sb", "Sb", "Ga", "Ga", "Ga", "Ga", "Ga", "Ga", "Sb", "Sb", "Sb", "Sb", "Sb", "Ga", "Ga", "Ga", "Ga", "Ti", "Ti", "Ti", "Ti", "Ti", "Ti", "Ti", "Ti", "Ti", "Ti", "Ti", "Ti", "N", "N", "N", "N", "N", "N", "Ti", "Ti", "Ti", "Ti", "Ti", "Ti", "Ti", "Ti", "Ti", "Ti", "Ti", "Ti", "N", "N", "N", "N", "N", "N", "Ti", "Ti", "Ti", "Ti", "Ti", "Ti", "Ti", "Ti", "Ti", "Ti", "Ti", "Ti", "N", "N", "N", "N", "N", "N", "Ti", "Ti", "Ti", "Ti", "Ti", "Ti", "Ti", "Ti", "Ti", "Ti", "Ti", "Ti", "N", "N", "N", "N", "N", "N"], "cartesian_positions_angstrom": [[-6.368, 7.506, -15.612], [-4.197, 9.673, -15.61], [-0.565, 6.053, -15.527], [-12.133, 8.943, -15.5], [-9.968, 11.11, -15.499], [-2.735, 3.885, -15.523], [-5.628, 4.603, -15.284], [-3.458, 6.77, -15.283], [-7.052, 10.36, -15.218], [-9.225, 8.194, -15.216], [0.168, 3.155, -15.136], [2.332, 5.326, -15.137], [-3.094, 8.565, -14.299], [-5.264, 6.399, -14.295], [-11.009, 7.807, -14.156], [-8.846, 9.984, -14.149], [-1.639, 2.789, -14.097], [0.532, 4.972, -14.098], [-4.887, 8.168, -13.284], [-7.034, 6.004, -13.277], [-1.259, 4.587, -13.169], [-8.402, 11.709, -13.156], [-10.573, 9.526, -13.129], [-3.41, 2.403, -13.123], [-4.176, 5.342, -12.905], [-7.722, 8.823, -12.854], [-2.027, 7.514, -12.881], [-9.842, 6.665, -12.842], [1.65, 3.86, -12.712], [-0.508, 1.68, -12.713], [-3.796, 9.175, -10.959], [-6.106, 7.154, -10.905], [3.724, 3.834, -10.81], [-0.502, 3.682, -10.797], [-9.603, 8.376, -10.762], [-2.355, 5.746, -10.734], [-7.27, 10.64, -10.686], [-4.602, 3.678, -10.707], [1.63, 1.813, -10.619], [-2.502, 1.571, -10.522], [-0.088, 4.405, -8.484], [-8.754, 8.764, -8.504], [4.176, 4.432, -8.467], [-3.42, 8.751, -8.262], [-5.253, 4.358, -8.164], [-0.003, 2.23, -6.906], [-8.622, 6.577, -6.952], [-8.676, 10.903, -6.924], [-0.032, 6.526, -6.892], [-4.325, 6.552, -6.972], [-6.504, 10.84, -5.366], [-2.168, 6.504, -5.366], [-6.504, 6.504, -5.366], [2.168, 2.168, -5.366], [-2.168, 2.168, -5.366], [-10.84, 8.672, -3.833], [-2.168, 8.672, -3.833], [-6.504, 8.672, -3.833], [2.168, 4.336, -3.833], [-2.168, 4.336, -3.833], [-4.336, 8.672, -2.3], [0.0, 4.336, -2.3], [-4.336, 4.336, -2.3], [-8.672, 8.672, -2.3], [4.336, 4.336, -2.3], [-8.672, 6.504, -0.766], [0.0, 6.504, -0.766], [-4.336, 6.504, -0.766], [-8.672, 10.84, -0.766], [0.0, 2.168, -0.766], [-2.168, 6.504, 0.766], [2.168, 2.168, 0.766], [-2.168, 2.168, 0.766], [-6.504, 6.504, 0.766], [-6.504, 10.84, 0.766], [-2.168, 8.672, 2.3], [2.168, 4.336, 2.3], [-2.168, 4.336, 2.3], [-6.504, 8.672, 2.3], [-10.84, 8.672, 2.3], [0.0, 4.336, 3.833], [-8.672, 8.672, 3.833], [4.336, 4.336, 3.833], [-4.336, 4.336, 3.833], [-4.336, 8.672, 3.833], [0.0, 6.504, 5.366], [-8.672, 10.84, 5.366], [0.0, 2.168, 5.366], [-4.336, 6.504, 5.366], [-8.672, 6.504, 5.366], [2.214, 2.191, 6.887], [-6.509, 6.53, 6.963], [-6.51, 10.835, 6.915], [-2.213, 2.108, 6.886], [-2.157, 6.472, 6.916], [-10.806, 8.696, 8.398], [-2.22, 4.254, 8.417], [2.13, 4.309, 8.471], [-2.227, 8.648, 8.477], [-6.608, 8.733, 8.574], [0.016, 1.055, 9.49], [-0.07, 3.537, 9.795], [-4.368, 4.268, 10.041], [-4.431, 8.746, 10.112], [-8.831, 8.939, 10.139], [-9.463, 10.489, 12.098], [-5.512, 6.759, 12.092], [-1.411, 6.914, 12.111], [0.587, 0.786, 12.146], [1.952, 5.759, 12.179], [-6.63, 10.379, 12.247], [-3.3, 9.16, 12.256], [-0.121, 3.811, 12.252], [-3.435, 4.82, 12.29], [-8.716, 7.741, 12.317], [-8.81, 12.209, 14.24], [-5.186, 8.716, 14.295], [-1.568, 5.086, 14.318], [-3.728, 2.917, 14.322], [-10.923, 10.23, 14.336], [-7.333, 6.561, 14.342], [-0.827, 2.217, 14.499], [-8.084, 9.443, 14.548], [-2.318, 8.043, 14.547], [-4.468, 5.853, 14.574], [1.31, 4.381, 14.576], [-10.207, 7.289, 14.601], [-4.023, 7.574, 15.59], [-6.181, 5.398, 15.614], [-7.633, 11.187, 15.619], [-2.56, 1.769, 15.626], [-9.814, 9.026, 15.627], [-0.413, 3.942, 15.63], [-2.169, 3.537, 16.658], [-11.59, 8.622, 16.658], [-9.407, 10.791, 16.663], [-5.793, 7.178, 16.672], [-3.634, 9.343, 16.667], [-0.002, 5.711, 16.674], [-2.882, 6.429, 16.915], [-5.051, 4.255, 16.918], [0.711, 2.821, 16.94], [-6.519, 10.061, 16.942], [2.888, 4.99, 16.947], [-8.69, 7.896, 16.952], [2.454, 3.252, 18.004], [-1.146, 6.854, 17.994], [-9.112, 6.15, 18.004], [0.289, 1.084, 18.003], [-3.311, 4.687, 17.99], [-6.942, 8.317, 18.003], [-1.578, 5.119, 19.082], [-5.207, 8.75, 19.075], [-8.815, 12.357, 19.078], [-3.744, 2.952, 19.082], [-7.375, 6.582, 19.076], [-10.983, 10.188, 19.078], [1.316, 4.396, 19.333], [-2.306, 8.017, 19.286], [-10.272, 7.308, 19.31], [-0.853, 2.225, 19.335], [-4.474, 5.848, 19.285], [-8.102, 9.476, 19.31], [-0.422, 3.965, 20.401], [-4.039, 7.581, 20.361], [-7.676, 11.217, 20.39], [-2.59, 1.798, 20.402], [-6.207, 5.413, 20.361], [-9.843, 9.049, 20.39], [0.008, 5.704, 21.46], [-3.612, 9.321, 21.425], [-11.585, 8.623, 21.466], [-2.16, 3.537, 21.462], [-5.779, 7.152, 21.426], [-9.417, 10.79, 21.467], [0.709, 2.834, 21.758], [-2.88, 6.422, 21.669], [-6.522, 10.06, 21.677], [2.877, 5.002, 21.759], [-5.048, 4.254, 21.67], [-8.69, 7.891, 21.678], [2.455, 3.255, 22.823], [-1.138, 6.85, 22.754], [-9.114, 6.146, 22.724], [0.287, 1.087, 22.824], [-3.308, 4.684, 22.757], [-6.947, 8.314, 22.725]]}, "structure_relaxed_in_r2scan": {"lattice_angstrom": [[4.336, 4.336, 0.0], [-13.008, 8.672, 0.0], [1.146, 1.172, 39.485]], "species": ["Ti", "Ti", "Ti", "Ti", "Ti", "Ti", "Ti", "Ti", "Ti", "Ti", "Ti", "Ti", "N", "N", "N", "N", "N", "N", "Ti", "Ti", "Ti", "Ti", "Ti", "Ti", "Ti", "Ti", "Ti", "Ti", "Ti", "Ti", "Sb", "Sb", "Ga", "Ga", "Ga", "Sb", "Sb", "Sb", "Sb", "Sb", "Ga", "Ga", "Ga", "Ga", "Ga", "Sb", "Sb", "Sb", "Sb", "Sb", "Ga", "Ga", "Ga", "Ga", "Ga", "Sb", "Sb", "Sb", "Sb", "Sb", "Ga", "Ga", "Ga", "Ga", "Ga", "Sb", "Sb", "Sb", "Sb", "Sb", "Ga", "Ga", "Ga", "Ga", "Ga", "Sb", "Sb", "Sb", "Sb", "Sb", "Ga", "Ga", "Ga", "Ga", "Ga", "Sb", "Sb", "Sb", "Sb", "Sb", "Ga", "Ga", "Ga", "Ga", "Ga", "Sb", "Sb", "Sb", "Sb", "Sb", "Ga", "Ga", "Ga", "Ga", "Ga", "Ga", "Sb", "Sb", "Sb", "Sb", "Sb", "Ga", "Ga", "Ga", "Ga", "Ti", "Ti", "Ti", "Ti", "Ti", "Ti", "Ti", "Ti", "Ti", "Ti", "Ti", "Ti", "N", "N", "N", "N", "N", "N", "Ti", "Ti", "Ti", "Ti", "Ti", "Ti", "Ti", "Ti", "Ti", "Ti", "Ti", "Ti", "N", "N", "N", "N", "N", "N", "Ti", "Ti", "Ti", "Ti", "Ti", "Ti", "Ti", "Ti", "Ti", "Ti", "Ti", "Ti", "N", "N", "N", "N", "N", "N", "Ti", "Ti", "Ti", "Ti", "Ti", "Ti", "Ti", "Ti", "Ti", "Ti", "Ti", "Ti", "N", "N", "N", "N", "N", "N"], "cartesian_positions_angstrom": [[-6.303, 7.5, -15.696], [-4.134, 9.67, -15.682], [-0.492, 6.044, -15.642], [-12.081, 8.95, -15.608], [-9.907, 11.124, -15.608], [-2.665, 3.871, -15.637], [-5.561, 4.59, -15.265], [-3.39, 6.759, -15.263], [-6.988, 10.37, -15.229], [-9.17, 8.197, -15.234], [0.237, 3.155, -15.126], [2.397, 5.326, -15.127], [-3.06, 8.588, -14.297], [-5.235, 6.42, -14.3], [-10.987, 7.855, -14.188], [-8.829, 10.04, -14.189], [-1.615, 2.838, -14.126], [0.55, 5.014, -14.127], [-4.88, 8.206, -13.315], [-7.028, 6.065, -13.305], [-1.286, 4.676, -13.254], [-8.428, 11.819, -13.238], [-10.592, 9.621, -13.205], [-3.446, 2.508, -13.216], [-4.172, 5.416, -12.892], [-7.72, 8.898, -12.916], [-2.051, 7.563, -12.868], [-9.831, 6.743, -12.893], [1.646, 3.948, -12.731], [-0.518, 1.756, -12.729], [-3.79, 9.187, -10.946], [-6.249, 7.302, -10.891], [3.767, 3.947, -10.83], [-0.468, 3.806, -10.819], [-9.464, 8.486, -10.837], [-2.391, 5.824, -10.68], [-7.239, 10.71, -10.744], [-4.616, 3.772, -10.685], [1.629, 1.881, -10.675], [-2.512, 1.643, -10.585], [-0.084, 4.32, -8.463], [-8.893, 8.677, -8.474], [4.08, 4.338, -8.444], [-3.417, 8.721, -8.23], [-5.249, 4.296, -8.116], [0.0, 2.152, -6.901], [-8.655, 6.521, -6.921], [-8.68, 10.832, -6.916], [-0.021, 6.466, -6.89], [-4.337, 6.52, -6.977], [-6.504, 10.84, -5.366], [-2.168, 6.504, -5.366], [-6.504, 6.504, -5.366], [2.168, 2.168, -5.366], [-2.168, 2.168, -5.366], [-10.84, 8.672, -3.833], [-2.168, 8.672, -3.833], [-6.504, 8.672, -3.833], [2.168, 4.336, -3.833], [-2.168, 4.336, -3.833], [-4.336, 8.672, -2.3], [0.0, 4.336, -2.3], [-4.336, 4.336, -2.3], [-8.672, 8.672, -2.3], [4.336, 4.336, -2.3], [-8.672, 6.504, -0.766], [0.0, 6.504, -0.766], [-4.336, 6.504, -0.766], [-8.672, 10.84, -0.766], [0.0, 2.168, -0.766], [-2.168, 6.504, 0.766], [2.168, 2.168, 0.766], [-2.168, 2.168, 0.766], [-6.504, 6.504, 0.766], [-6.504, 10.84, 0.766], [-2.168, 8.672, 2.3], [2.168, 4.336, 2.3], [-2.168, 4.336, 2.3], [-6.504, 8.672, 2.3], [-10.84, 8.672, 2.3], [0.0, 4.336, 3.833], [-8.672, 8.672, 3.833], [4.336, 4.336, 3.833], [-4.336, 4.336, 3.833], [-4.336, 8.672, 3.833], [0.0, 6.504, 5.366], [-8.672, 10.84, 5.366], [0.0, 2.168, 5.366], [-4.336, 6.504, 5.366], [-8.672, 6.504, 5.366], [2.212, 2.194, 6.865], [-6.501, 6.559, 6.931], [-6.504, 10.808, 6.902], [-2.205, 2.122, 6.896], [-2.153, 6.454, 6.887], [-10.761, 8.685, 8.345], [-2.15, 4.281, 8.444], [2.148, 4.302, 8.462], [-2.16, 8.65, 8.382], [-6.559, 8.722, 8.585], [0.061, 1.023, 9.405], [-0.006, 3.487, 9.828], [-4.356, 4.312, 9.973], [-4.294, 8.812, 9.993], [-8.799, 8.977, 10.117], [-9.403, 10.691, 11.978], [-5.539, 6.756, 12.099], [-1.42, 6.846, 12.094], [0.675, 0.6, 12.018], [2.06, 5.652, 12.255], [-6.565, 10.301, 12.265], [-3.369, 9.072, 12.228], [0.091, 3.583, 12.315], [-3.561, 4.723, 12.277], [-8.864, 7.888, 12.354], [-8.861, 12.218, 14.198], [-5.205, 8.694, 14.263], [-1.525, 4.988, 14.219], [-3.697, 2.845, 14.254], [-10.905, 10.182, 14.198], [-7.369, 6.518, 14.272], [-0.78, 2.139, 14.563], [-8.105, 9.446, 14.576], [-2.297, 7.988, 14.556], [-4.434, 5.789, 14.599], [1.362, 4.285, 14.67], [-10.233, 7.281, 14.663], [-4.06, 7.58, 15.544], [-6.233, 5.415, 15.56], [-7.697, 11.214, 15.599], [-2.593, 1.768, 15.607], [-9.871, 9.058, 15.612], [-0.449, 3.939, 15.612], [-2.282, 3.611, 16.577], [-11.697, 8.704, 16.584], [-9.509, 10.864, 16.603], [-5.888, 7.246, 16.586], [-3.734, 9.409, 16.588], [-0.116, 5.794, 16.582], [-2.985, 6.497, 16.983], [-5.15, 4.332, 16.981], [0.611, 2.902, 17.04], [-6.604, 10.128, 17.003], [2.786, 5.062, 17.034], [-8.782, 7.964, 17.016], [2.425, 3.259, 18.038], [-1.179, 6.862, 18.003], [-9.138, 6.155, 18.014], [0.26, 1.09, 18.034], [-3.343, 4.694, 18.0], [-6.969, 8.323, 18.01], [-1.544, 5.062, 19.013], [-5.171, 8.692, 19.014], [-8.783, 12.303, 19.033], [-3.712, 2.895, 19.013], [-7.337, 6.524, 19.014], [-10.95, 10.134, 19.031], [1.348, 4.341, 19.459], [-2.27, 7.959, 19.396], [-10.232, 7.252, 19.423], [-0.817, 2.171, 19.458], [-4.438, 5.791, 19.397], [-8.063, 9.417, 19.42], [-0.447, 3.969, 20.439], [-4.063, 7.585, 20.407], [-7.695, 11.217, 20.435], [-2.615, 1.803, 20.44], [-6.231, 5.416, 20.407], [-9.861, 9.049, 20.435], [-0.08, 5.772, 21.431], [-3.695, 9.384, 21.405], [-11.66, 8.68, 21.448], [-2.249, 3.605, 21.43], [-5.861, 7.214, 21.407], [-9.491, 10.847, 21.45], [0.628, 2.899, 21.895], [-2.96, 6.484, 21.806], [-6.591, 10.115, 21.815], [2.797, 5.068, 21.895], [-5.129, 4.314, 21.807], [-8.76, 7.944, 21.817], [2.432, 3.262, 22.888], [-1.161, 6.852, 22.824], [-9.13, 6.144, 22.804], [0.263, 1.098, 22.887], [-3.33, 4.688, 22.823], [-6.96, 8.312, 22.806]]}}], "notes_on_the_results": {"notes": ["at electron barriers under 0.20 eV the Fermi level is inside r²SCAN's own conduction band, whose electrons may hold the barrier up", "at hole barriers under −0.07 eV the Fermi level is inside r²SCAN's own valence band, whose holes may hold the barrier up", "the search could add or remove atoms at the chemical potentials given, as if from a reservoir, and the interface energy includes what that gained; had the two crystals been their only source, with pure elements left over, the same cells would give 2.26 J/m², or less if those elements reacted in turn", "the calculated gap is 0.2 to 0.4 eV narrower than the measured one"]}, "run_times": ["structure search with the learned potential PET-MAD, 4 runs (125 to 193 atoms): 596 to 1,094 s each on 16 vCPUs (AMD EPYC).", "r²SCAN relaxation in our DFT code, 2 runs (125 to 187 atoms): 196 to 390 s each on 16 vCPUs (AMD EPYC, Intel Xeon).", "r²SCAN single point in our DFT code (125 atoms): 1,621 s on 16 vCPUs (Intel Xeon).", "r²SCAN single point in our DFT code (187 atoms): 103 s on 60 vCPUs (AMD EPYC)."]}